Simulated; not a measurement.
{"material": "amorphous Ge₃₂Sb₁₅Te₅₃", "nominal_atomic_percent": {"Ge": 32.0, "Sb": 15.0, "Te": 53.0}, "how_its_cells_were_made": "A learned potential (a NEP) cooled 6 melts of about 100 atoms (starting temperature 1200 K) at 0.7 to 2.1 K/ps, under 0.3 GPa, and another, PET-MAD, annealed them. VASP, in r²SCAN+rVV10 without spin, then relaxed each glass's atoms and volume at 0 K. The melts were cooled under a load, which was chosen to bring six trial glasses near their measured densities. So fast a quench leaves more disorder than a real glass has, and the composition may really crystallise or unmix.", "cells": 6, "density": {"method": "The volume that VASP's r²SCAN+rVV10 gave after the learned potential's quench.", "known_error": "It was about 4% under the measured density in 32 chalcogenide glasses and films.", "g_per_cm3": 5.64}, "thermal_conductivity": {"method": "Calculated by the harmonic theory of Allen and Feldman, in r²SCAN+rVV10 without spin, by our plane-wave PAW DFT code. That relaxed each cell's atoms again at its volume, to 0.003 eV/Å, and found its force constants by perturbation theory, at 300 eV and Γ. They were interpolated to 4×4×4 wavevectors, with the long-ranged forces of the Born charges. Those forces are left out in cells 1, 2, 4 and 6, where the filled and empty levels at that k-point, which may be a defect's, lie within 0.5 eV, and the levels there are smeared by 0.05 eV. A mode's diffusivity sums its couplings to the others by the heat flux, and we gave that sum's delta function a Gaussian's standard deviation of 0.29 to 0.31 meV, which is four spacings of the lower half of the modes. The modes have Bose–Einstein statistics, and the structure is frozen at every temperature. Anharmonicity, the long free paths of sound waves, any electrons' heat and a film's interfaces are left out.", "known_error": "It usually reads low, and it failed its check on changes. For about 35 chalcogenide glasses and films at room temperature, it gave a median of about 0.75 of the measured value, and 0.6 to 1.15 for eight in ten. Most bulk selenides read about 0.7, as did Ge₂Sb₂Te₅, the best-measured film, while one laboratory's films and two Te-rich glasses mostly read high. It followed the changes among bulk Ge–Ga–Se glasses, but among like tellurides it did worse than assuming none. Other temperatures are unchecked, and many such glasses soften or crystallise below 600 K.", "numerical_tests": "In tests on about ten chalcogenide cells, another k-point moved the value at 300 K by up to 4%, and the recommended 500 eV by about 1% at most. Leaving out the Born charges' forces lowered it by 2 to 6%. VASP's force constants, with our own sum, gave 7% more in one cell. Twice the atoms moved GeSe₂'s by −1 ± 3%.", "at_300_k_w_per_m_k": 0.167, "its_standard_error_over_the_cells": 0.004, "by_cell_at_300_k_w_per_m_k": {"1": 0.151, "2": 0.173, "3": 0.16, "4": 0.176, "5": 0.174, "6": 0.165}, "thermal_diffusivity_at_300_k_mm2_per_s": 0.133, "by_temperature_w_per_m_k": {"100 K": 0.155, "150 K": 0.162, "200 K": 0.165, "250 K": 0.166, "300 K": 0.167, "400 K": 0.167, "500 K": 0.168, "600 K": 0.168}}, "minimum_thermal_conductivity": {"method": "Cahill and Pohl's formula, for comparison, with the speeds of sound from Voigt's averages of VASP's r²SCAN+rVV10 elastic constants. For those a learned potential proposed how the ions follow a strain.", "known_error": "It reads high. For about 35 chalcogenides, the value at 300 K was a median 1.3 times the measured one, and 1.1 to 2.1 for eight in ten. Such cells' Young's moduli average about 14% under the measured ones, so the speeds are probably a little low.", "longitudinal_and_transverse_speeds_km_per_s": [2.41, 1.32], "at_300_k_w_per_m_k": 0.27, "at_high_temperature_w_per_m_k": 0.28}, "thermodynamics": {"method": "Our harmonic sums over the same r²SCAN+rVV10 modes of our DFT code, at constant volume.", "known_error": "They weren't checked against measurements. They leave out anharmonicity, expansion, the glass transition and the configurational entropy.", "heat_capacity_j_per_g_k": {"100 K": 0.185, "150 K": 0.206, "200 K": 0.215, "250 K": 0.22, "300 K": 0.222, "400 K": 0.225, "500 K": 0.226, "600 K": 0.227}, "vibrational_entropy_at_300_k_j_per_k_and_mole_of_atoms": 47.4, "zero_point_energy_mev_per_atom": 19.4}, "vibrations": {"method": "Our sums over the same harmonic r²SCAN+rVV10 modes and Allen–Feldman diffusivities of our DFT code, with the cells pooled. A participation ratio is 1 where all atoms share a mode's energy equally.", "known_error": "They weren't checked against measurements. In four cells of various glasses, VASP's wavenumbers agreed within about 5 cm⁻¹ (root mean square). So small a cell describes the lowest band poorly, and overstates a localised mode's participation ratio.", "columns": ["per cent of the modes", "their mean diffusivity in mm²/s", "per cent of the conductivity at 300 K", "their mean participation ratio at Γ", "per cent of the infrared intensity at Γ, by the Born charges of cells 3 and 5"], "by_wavenumber_per_cm": {"0 to 20": [2.7, 0.512, 10.5, 0.37, 0.7], "20 to 40": [10.7, 0.299, 24.7, 0.48, 3.7], "40 to 60": [15.4, 0.211, 25.1, 0.5, 6.7], "60 to 80": [15.2, 0.157, 18.3, 0.48, 9.2], "80 to 100": [10.1, 0.097, 7.5, 0.33, 10.7], "100 to 120": [7.2, 0.067, 3.7, 0.23, 19.0], "120 to 140": [8.7, 0.064, 4.2, 0.26, 19.3], "140 to 160": [9.4, 0.048, 3.4, 0.22, 12.2], "160 to 180": [8.4, 0.032, 2.0, 0.17, 6.9], "180 to 200": [4.3, 0.014, 0.4, 0.08, 3.9], "200 to 220": [4.5, 0.007, 0.2, 0.05, 4.6], "220 to 240": [2.3, 0.004, 0.1, 0.04, 2.9], "240 to 260": [0.7, 0.001, 0.0, 0.03, 0.2], "260 to 280": [0.2, 0.001, 0.0, 0.03, 0.0], "280 to 300": [0.1, 0.0, 0.0, 0.02, 0.0]}}, "notes_on_the_results": {"remarks": ["4 of the 6 melts showed Bragg peaks at first, and ended amorphous only when cooled again, faster."]}, "run_times": ["r²SCAN+rVV10 relaxation, perturbation theory and Allen–Feldman sums in our DFT code, 4 runs (96 to 102 atoms): 886 to 3,001 s each on 16 vCPUs (AMD EPYC).", "r²SCAN+rVV10 relaxation, perturbation theory with a field and Allen–Feldman sums in our DFT code, 2 runs (98 atoms): 1,004 to 1,180 s each on 16 vCPUs (AMD EPYC)."]}